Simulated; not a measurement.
{"step": "NH* → H* + N*", "face": "MnP-type RhSi(011)", "about": "Part of a network of reactions for the thermal atomic layer deposition of RhSi on itself. The slab was cut from the crystal at rev-vdW-DF2's lattice (a = 5.570, b = 3.107, c = 6.393 Å), and is 7.0 Å thick, with its lowest 50% of atoms held and Si outermost. In rev-vdW-DF2 it had the lowest surface energy of 38 endings of 9 low-index faces that aren't polar, each in its smallest cell, at chemical potentials midway between those of the film's equilibria with its two neighbouring solids. In rev-vdW-DF2's tests of this slab with Cl, CO and an adatom, a finer k-mesh than the energies' moved an energy of adsorption by up to 0.02 eV (1.2%), and more held layers by 0.05 eV (3.8%), where the percentages are of those energies' mean size. The film is taken to be this form of the crystal, though it may grow in another, or be amorphous.", "method": "Plane-wave PAW DFT in our DFT code. rev-vdW-DF2 made the structures and vibrations, from starts that learned potentials proposed, and r²SCAN+rVV10, optB88-vdW and RPBE are single points on those structures. optB88-vdW is close kin to rev-vdW-DF2, so their agreement shows little, and RPBE has no dispersion, so it binds large fragments too weakly. A star marks what is adsorbed. Each fragment is alone in its cell on a clean face, where a film that grows is crowded and rough. Energies are electronic, with no zero-point energy unless they say so. The slab is Rh48Si48, with its lowest 48 atoms held, in a cell of 1.58 nm² by 22.5 Å, with a dipole correction. Its k-mesh is 2×2 shifted for structures and 2×2 shifted for energies, which are extrapolated from a Gaussian smearing of 0.2 eV. Each energy had a search for lower electronic states. rev-vdW-DF2's also tested for a magnet, and the other methods have spin only where it found one. Wavenumbers are with the slab held still, so by the reduced mass the stretch of a bond to one of its atoms is too low, by up to about half where that atom is much the lighter. Reactants and products are each at their lowest found, and apart, from runs that aren't among those timed here. Atoms count as bonded within 1.22 times the sum of their covalent radii plus 0.1 Å, and hollows of different stacking aren't told apart.", "search": "The learned potential PET-MAD began 18 scans and 40 guesses with the bonds half made, and refined the lowest, which it also tried at 24 other places. Another learned potential climbed from 32 copies of the lowest tops. DFT tried 4 of the lowest paths, and a lower one may exist. Moves between sites and conformers are taken to be faster than the step. One calculator jumped between all these structures, which is the likely cause of any warning on its trajectory's energy.", "known_errors": ["Against 15 barriers of small molecules on Ru, Rh, Ir and NiAl, derived from measurements (three are those of functionals that match molecular beams, one of them RPBE), the mean absolute error was 0.41 eV (46% of the mean size) in rev-vdW-DF2, 0.50 (55%) in r²SCAN+rVV10, 0.35 (39%) in optB88-vdW and 0.16 (18%) in RPBE. On average rev-vdW-DF2 put the 7 from the gas 0.56 eV (77%) too low, the 5 splittings on the surface 0.29 eV (31%) too low and the 3 recombinations 0.28 eV (22%) too high. In rev-vdW-DF2, 29 differences between them of over 0.2 eV (0.87 on average) were 58% off, and 86% had the right sign. So rev-vdW-DF2 missed our pass mark (0.2 eV and 25%, with differences under 50% off and 85% right in sign). RPBE met it. Trends between faces are barely tested. No measured case had a halogen, a precursor or a large ligand, or was on Mo or a silicide.", "A random 162 steps were searched again on PET-MAD alone, about three times as hard and from another seed. In rev-vdW-DF2 its top was over 0.1 eV lower (about 14% of a typical barrier) in 24, and that much higher in 11. Only 10 of the lower ones were converged saddles that lead to the products, and those were at most 0.5 eV lower.", "As a test of the program alone, VASP made r²SCAN+rVV10 single points on the same structures for 1099 steps of smaller fragments without spin. Its barriers differed from our DFT code's by a mean 0.004 eV (0.6% of their mean size), and by at most 0.03."], "outcome": "The top is a saddle that was converged on DFT's forces, with a negative curvature along its mode. DFT relaxations from its two sides gave the structures before and after it. Those could stop at 0.05 eV/Å, so either may be a shelf and no true minimum.", "top_above_the_reactants_eV": {"rev-vdW-DF2": 1.62, "r²SCAN+rVV10": 1.73, "optB88-vdW": 1.68, "RPBE": 1.73, "range": "0.11 eV, 7% of their mean size (0.11 eV without RPBE)"}, "reaction_energy_eV": {"rev-vdW-DF2": 0.6, "r²SCAN+rVV10": 0.65, "optB88-vdW": 0.54, "RPBE": 0.57, "range": "0.11 eV, 19% of their mean size (0.11 eV without RPBE)", "signs": "agree"}, "rates": {"about": "By transition-state theory, at kT/h over the highest in free energy of the top and the two sides, with no tunnelling, diffusion or count of equivalent paths. Where two fragments meet, a constant is per site, and is to be multiplied by both coverages. The adsorbate's atoms vibrate harmonically on a rigid slab, with imaginary modes and those under 50 cm⁻¹ raised to that, which understates the entropy of what is loosely bound.", "°C": [200, 300, 400], "forward": {"rev-vdW-DF2_zero_point_change_to_the_top_eV": -0.16, "rev-vdW-DF2_prefactor_over_the_top_at_300_°C_per_s": "8.1e+12", "log10_rate_constant_per_s": {"rev-vdW-DF2": [-2.7, 0.1, 2.0], "r²SCAN+rVV10": [-3.9, -0.9, 1.2], "optB88-vdW": [-3.3, -0.4, 1.6], "RPBE": [-3.9, -0.9, 1.2], "range": [1.2, 1.0, 0.8], "range_without_RPBE": [1.2, 1.0, 0.8]}}, "backward": {"rev-vdW-DF2_zero_point_change_to_the_top_eV": -0.06, "rev-vdW-DF2_prefactor_over_the_top_at_300_°C_per_s": "8.7e+12", "log10_rate_constant_per_s": {"rev-vdW-DF2": [2.6, 4.5, 5.8], "r²SCAN+rVV10": [2.0, 3.9, 5.3], "optB88-vdW": [1.3, 3.4, 4.9], "RPBE": [1.1, 3.2, 4.7], "range": [1.5, 1.3, 1.1], "range_without_RPBE": [1.3, 1.1, 0.9]}}}, "in_rev-vdW-DF2": {"apart": {"NH*": "N to 1 Rh and 1 Si", "H*": "H to 1 Si", "N*": "N to 2 Rh and 2 Si"}, "along_the_path": {"before": {"eV_against_the_top_on_the_structures_mesh": -1.53, "parting_N1–H2_Å": 1.02, "bonded": "N to 2 Rh and 1 Si"}, "top": {"eV_against_the_top_on_the_structures_mesh": 0.0, "parting_N1–H2_Å": 1.7, "bonded": "N to 2 Rh and 1 Si; H to 1 Rh"}, "after": {"eV_against_the_top_on_the_structures_mesh": -0.59, "parting_N1–H2_Å": 2.75, "bonded": "N to 2 Rh and 1 Si; H to 2 Rh"}}, "at_the_top": {"bonds_to_the_slab_Å": {"N1–Si(s)": [1.74], "N1–Rh(s)": [2.1, 2.2], "H2–Rh(s)": [1.65]}, "bader_charge_e": -1.21, "bader_charges_e": {"N1": -1.27, "H2": 0.06}, "work_function_eV": {"clean": 4.84, "with_it": 4.94}, "d_band_centre_of_the_bonded_atoms_when_clean_eV": -2.06, "largest_move_of_a_slab_atom_Å": 0.39, "wavenumbers_cm-1": "986i 358 378 414 616 1729", "structure_Å": "N1 0.00 0.00 0.87; H2 -0.35 1.67 0.83; Rh(s) -0.89 -0.95 -0.77; Rh(s) 0.60 1.60 -0.51; Si(s) 1.52 -0.66 0.34"}}, "run_times": ["a search for a fragment's poses with the learned potential PET-MAD (98 atoms): 98 s on 16 vCPUs (Intel Xeon).", "a search for a step's saddles with the learned potential PET-MAD (98 atoms): 382 s on 16 vCPUs (AMD EPYC).", "rev-vdW-DF2 search for a saddle and its ends in our DFT code, with the learned potential PET-MAD choosing the steps, 2 runs (98 atoms): 482 to 2,487 s each on 16 vCPUs (AMD EPYC, Intel Xeon).", "rev-vdW-DF2 relaxation of a slab in our DFT code (96 atoms): 34 s on 16 vCPUs (AMD EPYC).", "rev-vdW-DF2 single point on a slab in our DFT code, with a search for lower electronic states, 3 runs (96 to 98 atoms): 20 to 320 s each on 16 vCPUs (AMD EPYC).", "r²SCAN+rVV10 single point on a slab in our DFT code, with a search for lower electronic states, 2 runs (96 to 98 atoms): 98 to 113 s each on 16 vCPUs (AMD EPYC).", "optB88-vdW single point on a slab in our DFT code, with a search for lower electronic states, 2 runs (96 to 98 atoms): 34 s each on 16 vCPUs (AMD EPYC).", "RPBE single point on a slab in our DFT code, with a search for lower electronic states, 2 runs (96 to 98 atoms): 19 to 35 s each on 16 vCPUs (AMD EPYC, Intel Xeon).", "searches for saddles and their ends with a learned potential, and not DFT (98 atoms): 18 s on one shared H100.", "rev-vdW-DF2 force constants of an adsorbate by finite differences in our DFT code (98 atoms): 232 s on 16 vCPUs (AMD EPYC)."]}